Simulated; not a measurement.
{"formula": "Mg4N2S", "space_group": "Cmcm", "property": "elastic stiffness", "method": {"name": "r²SCAN, from the stresses under strains of about 1% with the atoms relaxed, at 0 K", "program": "dft", "known_error": "In our tests of r²SCAN on semiconductors and insulators without moments, the bulk modulus was typically 6% from the measured one (167 crystals), and the shear modulus 4%, mostly too high (57)."}, "notes": ["The constants are the independent ones, in Voigt's notation, with x along a and y in the plane of a and b.", "The first three moduli are a polycrystal's, as Hill's means of Reuss's and Voigt's bounds, and they give the sound speeds and the Debye temperature. The hydrostatic bulk modulus is a single crystal's, in the limit of zero pressure. The minimum conductivity is Cahill's estimate of what vibrations alone would carry in the same solid fully disordered, at high temperature, and isn't the crystal's.", "An elastically stable crystal can still have unstable vibrations.", "The remaining notes are on the crystal's structure and ground state.", "The gap in r²SCAN is typically 20 to 30% too narrow, by our tests."], "values": {"bulk_modulus_GPa": 103, "shear_modulus_GPa": 60.4, "young_modulus_GPa": 152, "poisson_ratio": 0.25, "elastically_stable": true, "elastic_constants_GPa": {"C11": 252, "C12": 26.4, "C13": 32.9, "C22": 222, "C23": 67.9, "C33": 200, "C44": 83.8, "C55": 38.0, "C66": 31.6}, "density_g_per_cm3": 2.82, "hydrostatic_bulk_modulus_GPa": 103, "bulk_modulus_bounds_GPa": [103, 103], "shear_modulus_bounds_GPa": [53.8, 67.1], "universal_anisotropy_index": 1.2, "bulk_over_shear_modulus": 1.71, "young_moduli_along_x_y_z_GPa": [246, 198, 176], "linear_compressibilities_along_x_y_z_per_TPa": [3.2, 3.07, 3.44], "longitudinal_sound_speed_km_per_s": 8.08, "transverse_sound_speed_km_per_s": 4.63, "mean_sound_speed_km_per_s": 5.15, "debye_temperature_K": 647, "minimum_lattice_thermal_conductivity_W_per_m_K": 1.7}, "structure": {"cell": {"a": 3.268, "b": 10.773, "c": 10.532}, "sites": [["Mg", "4a", 0, 0, 0], ["Mg", "4c", 0, 0.4393, 0.25], ["Mg", "8f", 0, 0.2591, 0.5992], ["N", "8f", 0, 0.3661, 0.0694], ["S", "4c", 0, 0.1123, 0.25]], "relaxed_in": "r²SCAN", "starting_structure": "a calculated one from the Alexandria database"}, "ground_state": {"method": "r²SCAN", "program": "dft", "energy_above_hull_meV_per_atom": 103, "magnetic_order": "none"}, "run_times": {"this_property": ["r²SCAN relaxation in a fixed cell for the elastic constants, 7 runs (14 atoms, 96 k-points): from 8 s (2 steps) to 12 s (4 steps) on 16 vCPUs (AMD EPYC), summing to 70 s."]}}